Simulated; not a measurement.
{"formula": "LiZnPO4", "space_group": "Pna2_1", "property": "infrared spectrum", "method": {"name": "r²SCAN, from the harmonic vibrations at Γ and the Born charges", "program": "dft", "known_error": "In our tests of r²SCAN on 200 measured infrared and Raman lines of 41 crystals, half of the frequencies were within 1.6% and nine in ten within 7%, soft ones worst, but no intensity was compared with a measurement."}, "notes": ["By symmetry, the optical modes are 21A2, seen in Raman spectra alone; and 20A1 + 20B1 + 20B2, seen in both Raman and infrared spectra.", "Only a few kinds of bond are examined in naming a mode's motion, so it may also stretch others.", "The lines are at their harmonic, transverse frequencies. Stability away from Γ wasn't calculated. Intensities are areas, averaged over directions and for a mole of the formula as it's written. A relative one has the largest as 100, and is null where symmetry forbids the line. Brackets give the direction of the field that is absorbed. Only the main shares of the kinetic energy are given.", "The remaining notes are on the crystal's structure and ground state.", "The gap in r²SCAN is typically 20 to 30% too narrow, by our tests."], "caution": "Some of these results are doubtful; see the notes after them.", "values": {"infrared_active_lines": 60, "strongest_line_cm-1": 1012, "its_intensity_km_per_mol": 826, "total_intensity_km_per_mol": 3914, "highest_polar_longitudinal_frequency_cm-1": 1152, "lines": [{"frequency_cm-1": 73, "symmetry": "A1 (∥ c)", "relative_intensity": 0, "raman_active": true, "kinetic_energy": "Zn 50%, O 34%"}, {"frequency_cm-1": 87, "symmetry": "B2 (∥ b)", "relative_intensity": 0, "raman_active": true, "kinetic_energy": "Zn 59%, O 36%"}, {"frequency_cm-1": 91, "symmetry": "A2", "relative_intensity": null, "raman_active": true, "kinetic_energy": "Zn 57%, O 27%"}, {"frequency_cm-1": 93, "symmetry": "B1 (∥ a)", "relative_intensity": 0, "raman_active": true, "kinetic_energy": "Zn 47%, O 36%, P 16%"}, {"frequency_cm-1": 106, "symmetry": "A1 (∥ c)", "relative_intensity": 0, "raman_active": true, "kinetic_energy": "Zn 48%, O 39%"}, {"frequency_cm-1": 115, "symmetry": "A2", "relative_intensity": null, "raman_active": true, "kinetic_energy": "Zn 54%, O 32%"}, {"frequency_cm-1": 122, "symmetry": "B1 (∥ a)", "relative_intensity": 0, "raman_active": true, "kinetic_energy": "Zn 55%, O 35%"}, {"frequency_cm-1": 126, "symmetry": "B2 (∥ b)", "relative_intensity": 0, "raman_active": true, "kinetic_energy": "Zn 60%, O 25%"}, {"frequency_cm-1": 139, "symmetry": "B1 (∥ a)", "relative_intensity": 0, "raman_active": true, "kinetic_energy": "O 76%"}, {"frequency_cm-1": 143, "symmetry": "A2", "relative_intensity": null, "raman_active": true, "kinetic_energy": "Zn 57%, O 37%"}, {"frequency_cm-1": 148, "symmetry": "A2", "relative_intensity": null, "raman_active": true, "kinetic_energy": "O 68%, Zn 18%"}, {"frequency_cm-1": 159, "symmetry": "A1 (∥ c)", "relative_intensity": 0, "raman_active": true, "kinetic_energy": "O 74%, Zn 18%", "motion": "turns PO₄ groups"}, {"frequency_cm-1": 166, "symmetry": "A2", "relative_intensity": null, "raman_active": true, "kinetic_energy": "O 77%, Zn 17%", "motion": "turns PO₄ groups"}, {"frequency_cm-1": 166, "symmetry": "B2 (∥ b)", "relative_intensity": 2, "raman_active": true, "kinetic_energy": "O 67%, Zn 20%"}, {"frequency_cm-1": 172, "symmetry": "A1 (∥ c)", "relative_intensity": 4, "raman_active": true, "kinetic_energy": "O 67%, Zn 26%"}, {"frequency_cm-1": 173, "symmetry": "B2 (∥ b)", "relative_intensity": 0, "raman_active": true, "kinetic_energy": "O 84%", "motion": "turns PO₄ groups"}, {"frequency_cm-1": 184, "symmetry": "B1 (∥ a)", "relative_intensity": 2, "raman_active": true, "kinetic_energy": "O 78%, Zn 19%", "motion": "turns PO₄ groups"}, {"frequency_cm-1": 201, "symmetry": "A2", "relative_intensity": null, "raman_active": true, "kinetic_energy": "O 53%, Zn 24%, P 15%"}, {"frequency_cm-1": 204, "symmetry": "B1 (∥ a)", "relative_intensity": 5, "raman_active": true, "kinetic_energy": "Zn 61%, O 30%"}, {"frequency_cm-1": 205, "symmetry": "A1 (∥ c)", "relative_intensity": 0, "raman_active": true, "kinetic_energy": "O 44%, Zn 39%"}, {"frequency_cm-1": 221, "symmetry": "B2 (∥ b)", "relative_intensity": 7, "raman_active": true, "kinetic_energy": "O 46%, Zn 35%, P 17%", "motion": "shifts PO₄ groups"}, {"frequency_cm-1": 267, "symmetry": "A1 (∥ c)", "relative_intensity": 0, "raman_active": true, "kinetic_energy": "Zn 35%, O 33%, P 20%"}, {"frequency_cm-1": 267, "symmetry": "B1 (∥ a)", "relative_intensity": 3, "raman_active": true, "kinetic_energy": "O 46%, Zn 29%"}, {"frequency_cm-1": 273, "symmetry": "A2", "relative_intensity": null, "raman_active": true, "kinetic_energy": "O 49%, P 23%"}, {"frequency_cm-1": 276, "symmetry": "B2 (∥ b)", "relative_intensity": 4, "raman_active": true, "kinetic_energy": "O 42%, P 26%, Zn 21%"}, {"frequency_cm-1": 302, "symmetry": "B2 (∥ b)", "relative_intensity": 0, "raman_active": true, "kinetic_energy": "O 53%, Zn 26%"}, {"frequency_cm-1": 305, "symmetry": "A2", "relative_intensity": null, "raman_active": true, "kinetic_energy": "O 45%, Zn 25%, Li 19%"}, {"frequency_cm-1": 322, "symmetry": "A1 (∥ c)", "relative_intensity": 4, "raman_active": true, "kinetic_energy": "O 52%, Zn 30%"}, {"frequency_cm-1": 323, "symmetry": "B1 (∥ a)", "relative_intensity": 2, "raman_active": true, "kinetic_energy": "O 72%, P 25%"}, {"frequency_cm-1": 355, "symmetry": "A2", "relative_intensity": null, "raman_active": true, "kinetic_energy": "O 77%"}, {"frequency_cm-1": 357, "symmetry": "A1 (∥ c)", "relative_intensity": 0, "raman_active": true, "kinetic_energy": "O 60%, Li 38%"}, {"frequency_cm-1": 368, "symmetry": "B2 (∥ b)", "relative_intensity": 0, "raman_active": true, "kinetic_energy": "O 80%"}, {"frequency_cm-1": 368, "symmetry": "B1 (∥ a)", "relative_intensity": 8, "raman_active": true, "kinetic_energy": "O 58%, Li 34%"}, {"frequency_cm-1": 375, "symmetry": "B2 (∥ b)", "relative_intensity": 1, "raman_active": true, "kinetic_energy": "O 58%, Li 27%"}, {"frequency_cm-1": 379, "symmetry": "B1 (∥ a)", "relative_intensity": 5, "raman_active": true, "kinetic_energy": "O 51%, Li 25%, Zn 21%"}, {"frequency_cm-1": 386, "symmetry": "A1 (∥ c)", "relative_intensity": 0, "raman_active": true, "kinetic_energy": "Li 49%, O 48%"}, {"frequency_cm-1": 399, "symmetry": "A2", "relative_intensity": null, "raman_active": true, "kinetic_energy": "O 69%, Li 19%"}, {"frequency_cm-1": 401, "symmetry": "B1 (∥ a)", "relative_intensity": 18, "raman_active": true, "kinetic_energy": "O 51%, Li 46%"}, {"frequency_cm-1": 405, "symmetry": "A1 (∥ c)", "relative_intensity": 0, "raman_active": true, "kinetic_energy": "O 75%, Li 20%", "motion": "turns PO₄ groups"}, {"frequency_cm-1": 408, "symmetry": "B2 (∥ b)", "relative_intensity": 6, "raman_active": true, "kinetic_energy": "Li 78%, O 20%"}, {"frequency_cm-1": 409, "symmetry": "A2", "relative_intensity": null, "raman_active": true, "kinetic_energy": "Li 57%, O 36%"}, {"frequency_cm-1": 428, "symmetry": "A1 (∥ c)", "relative_intensity": 0, "raman_active": true, "kinetic_energy": "Li 58%, O 40%"}, {"frequency_cm-1": 430, "symmetry": "B2 (∥ b)", "relative_intensity": 24, "raman_active": true, "kinetic_energy": "Li 61%, O 36%"}, {"frequency_cm-1": 432, "symmetry": "B1 (∥ a)", "relative_intensity": 2, "raman_active": true, "kinetic_energy": "Li 72%, O 23%"}, {"frequency_cm-1": 433, "symmetry": "A2", "relative_intensity": null, "raman_active": true, "kinetic_energy": "Li 60%, O 37%"}, {"frequency_cm-1": 437, "symmetry": "A1 (∥ c)", "relative_intensity": 24, "raman_active": true, "kinetic_energy": "Li 83%"}, {"frequency_cm-1": 449, "symmetry": "B2 (∥ b)", "relative_intensity": 1, "raman_active": true, "kinetic_energy": "Li 71%, O 27%"}, {"frequency_cm-1": 450, "symmetry": "A2", "relative_intensity": null, "raman_active": true, "kinetic_energy": "Li 81%"}, {"frequency_cm-1": 461, "symmetry": "B1 (∥ a)", "relative_intensity": 0, "raman_active": true, "kinetic_energy": "Li 77%, O 21%"}, {"frequency_cm-1": 525, "symmetry": "B1 (∥ a)", "relative_intensity": 4, "raman_active": true, "kinetic_energy": "O 73%, P 16%", "motion": "bends PO₄ groups"}, {"frequency_cm-1": 531, "symmetry": "A1 (∥ c)", "relative_intensity": 0, "raman_active": true, "kinetic_energy": "O 83%", "motion": "bends PO₄ groups"}, {"frequency_cm-1": 531, "symmetry": "B2 (∥ b)", "relative_intensity": 2, "raman_active": true, "kinetic_energy": "O 73%", "motion": "bends PO₄ groups"}, {"frequency_cm-1": 543, "symmetry": "A2", "relative_intensity": null, "raman_active": true, "kinetic_energy": "O 81%", "motion": "bends PO₄ groups"}, {"frequency_cm-1": 557, "symmetry": "A1 (∥ c)", "relative_intensity": 0, "raman_active": true, "kinetic_energy": "O 74%, P 21%", "motion": "bends PO₄ groups"}, {"frequency_cm-1": 562, "symmetry": "B2 (∥ b)", "relative_intensity": 0, "raman_active": true, "kinetic_energy": "O 82%", "motion": "bends PO₄ groups"}, {"frequency_cm-1": 563, "symmetry": "B1 (∥ a)", "relative_intensity": 0, "raman_active": true, "kinetic_energy": "O 78%", "motion": "bends PO₄ groups"}, {"frequency_cm-1": 565, "symmetry": "A2", "relative_intensity": null, "raman_active": true, "kinetic_energy": "O 77%, P 19%", "motion": "bends PO₄ groups"}, {"frequency_cm-1": 605, "symmetry": "B1 (∥ a)", "relative_intensity": 8, "raman_active": true, "kinetic_energy": "O 76%, P 23%", "motion": "bends PO₄ groups"}, {"frequency_cm-1": 606, "symmetry": "B2 (∥ b)", "relative_intensity": 13, "raman_active": true, "kinetic_energy": "O 79%, P 19%", "motion": "bends PO₄ groups"}, {"frequency_cm-1": 610, "symmetry": "A1 (∥ c)", "relative_intensity": 5, "raman_active": true, "kinetic_energy": "O 75%, P 22%", "motion": "bends PO₄ groups"}, {"frequency_cm-1": 623, "symmetry": "A2", "relative_intensity": null, "raman_active": true, "kinetic_energy": "O 77%, P 15%", "motion": "bends PO₄ groups"}, {"frequency_cm-1": 626, "symmetry": "A1 (∥ c)", "relative_intensity": 24, "raman_active": true, "kinetic_energy": "O 76%, P 19%", "motion": "bends PO₄ groups"}, {"frequency_cm-1": 637, "symmetry": "A2", "relative_intensity": null, "raman_active": true, "kinetic_energy": "O 76%, P 16%", "motion": "bends PO₄ groups"}, {"frequency_cm-1": 649, "symmetry": "B1 (∥ a)", "relative_intensity": 0, "raman_active": true, "kinetic_energy": "O 86%", "motion": "bends PO₄ groups"}, {"frequency_cm-1": 650, "symmetry": "B2 (∥ b)", "relative_intensity": 0, "raman_active": true, "kinetic_energy": "O 81%, P 16%", "motion": "bends PO₄ groups"}, {"frequency_cm-1": 957, "symmetry": "B1 (∥ a)", "relative_intensity": 0, "raman_active": true, "kinetic_energy": "O 99%", "motion": "stretches P–O symmetrically"}, {"frequency_cm-1": 957, "symmetry": "B2 (∥ b)", "relative_intensity": 0, "raman_active": true, "kinetic_energy": "O 99%", "motion": "stretches P–O symmetrically"}, {"frequency_cm-1": 959, "symmetry": "A2", "relative_intensity": null, "raman_active": true, "kinetic_energy": "O 98%", "motion": "stretches P–O symmetrically"}, {"frequency_cm-1": 959, "symmetry": "A1 (∥ c)", "relative_intensity": 0, "raman_active": true, "kinetic_energy": "O 100%", "motion": "stretches P–O symmetrically"}, {"frequency_cm-1": 1005, "symmetry": "A1 (∥ c)", "relative_intensity": 0, "raman_active": true, "kinetic_energy": "O 59%, P 41%", "motion": "stretches P–O antisymmetrically"}, {"frequency_cm-1": 1012, "symmetry": "B2 (∥ b)", "relative_intensity": 100, "raman_active": true, "kinetic_energy": "O 59%, P 41%", "motion": "stretches P–O antisymmetrically"}, {"frequency_cm-1": 1021, "symmetry": "A1 (∥ c)", "relative_intensity": 80, "raman_active": true, "kinetic_energy": "O 59%, P 41%", "motion": "stretches P–O antisymmetrically"}, {"frequency_cm-1": 1025, "symmetry": "A2", "relative_intensity": null, "raman_active": true, "kinetic_energy": "O 59%, P 41%", "motion": "stretches P–O antisymmetrically"}, {"frequency_cm-1": 1027, "symmetry": "B2 (∥ b)", "relative_intensity": 0, "raman_active": true, "kinetic_energy": "O 57%, P 43%", "motion": "stretches P–O antisymmetrically"}, {"frequency_cm-1": 1028, "symmetry": "B1 (∥ a)", "relative_intensity": 20, "raman_active": true, "kinetic_energy": "O 59%, P 41%", "motion": "stretches P–O antisymmetrically"}, {"frequency_cm-1": 1035, "symmetry": "A1 (∥ c)", "relative_intensity": 7, "raman_active": true, "kinetic_energy": "O 58%, P 42%", "motion": "stretches P–O antisymmetrically"}, {"frequency_cm-1": 1045, "symmetry": "B1 (∥ a)", "relative_intensity": 71, "raman_active": true, "kinetic_energy": "O 57%, P 43%", "motion": "stretches P–O antisymmetrically"}, {"frequency_cm-1": 1045, "symmetry": "A2", "relative_intensity": null, "raman_active": true, "kinetic_energy": "O 57%, P 43%", "motion": "stretches P–O antisymmetrically"}, {"frequency_cm-1": 1075, "symmetry": "A2", "relative_intensity": null, "raman_active": true, "kinetic_energy": "O 58%, P 41%", "motion": "stretches P–O antisymmetrically"}, {"frequency_cm-1": 1090, "symmetry": "B1 (∥ a)", "relative_intensity": 10, "raman_active": true, "kinetic_energy": "O 58%, P 42%", "motion": "stretches P–O antisymmetrically"}, {"frequency_cm-1": 1147, "symmetry": "B2 (∥ b)", "relative_intensity": 1, "raman_active": true, "kinetic_energy": "O 57%, P 43%", "motion": "stretches P–O antisymmetrically"}]}, "structure": {"cell": {"a": 10.007, "b": 4.96, "c": 6.652}, "sites": [["Li", "4a", 0.1546, 0.1848, 0], ["Zn", "4a", 0.1551, 0.1851, 0.5004], ["P", "4a", 0.0935, 0.6833, 0.7502], ["O", "4a", 0.0559, 0.2433, 0.2519], ["O", "4a", 0.1143, 0.3749, 0.7492], ["O", "4a", 0.1594, 0.7988, 0.5588], ["O", "4a", 0.1603, 0.8003, 0.94]], "relaxed_in": "r²SCAN", "starting_structure": "a calculated one from the Materials Project"}, "ground_state": {"method": "r²SCAN", "program": "dft", "energy_above_hull_meV_per_atom": 0, "magnetic_order": "none"}, "notes_on_the_results": {"notes": ["The second strongest line, at 1021 cm⁻¹, is 80% as strong as the strongest, so a small error could make them change places.", "The Born charges, as means over directions and each element's atoms, are 1.06 for Li, 2.11 for Zn, 3.30 for P and −1.62 for O. A line's dipole needn't follow from the mean Born charges, since their principal values run from −2.50 to −0.99 for O."]}, "run_times": {"this_property": ["r²SCAN DFPT Γ-point phonons, permittivity and Born charges with their ground state (28 atoms, 36 k-points, further k-points of its own for the field's response): 1.9 min on 16 vCPUs (Intel Xeon)."]}}